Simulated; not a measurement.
{"formula": "Sr3Cu2Fe2O5S2", "space_group": "I4/mmm", "property": "orbital make-up of the electronic states", "method": {"name": "r²SCAN, with Löwdin's projections of the states", "program": "our DFT code", "known_error": "In our tests on 61 crystals, our DFT code and VASP agreed within 0.05 eV on a centre and 1 point on a share nine times in ten, but another choice of orbitals often changes a share by 10 to 60% of itself, and typically moves a centre by 0.1 eV, or by 0.3 for an early metal's d and 0.7 for a metal's p."}, "notes": ["Our DFT code projects the states on free atoms' orbitals, made orthogonal by Löwdin's method, and our own script averages over energy, so counts and shares are approximate.", "A shell's centre is the mean energy of the middle 80% of its filled states, over all its element's atoms, and its marks are the means around their 10% and 90% points. Its count includes its share of the bonds, so a formally empty shell has one too.", "What a shell has below the lowest energy that is counted, as in the 2s bands of N, O and F, is left out, so its count can be short.", "Energies are from the valence-band top, and states are counted down to −12 eV. A shell may have gaps between its marks, so its centre is a mean and needn't be a level. Weight in a distant band can pull a mark far out, and the centre too.", "The shares of the highest filled and the lowest empty state are means over any states that are degenerate with them. Those within 0.3 eV can differ, since a flatter band nearby can outweigh that state.", "The rest of the states lies in shells that aren't named, such as most elements' outer s, or in no orbital, as between the atoms. Most metals' empty p shells aren't projected on, so their neighbours' counts and shares take in part of that weight.", "The empty d shell of Sr is projected on for the shares, and not for the counts.", "The d shell of Sr is wide enough to take in part of the neighbours' states, so its weight in the filled states can be too high.", "The remaining notes are on the crystal's structure and ground state.", "r²SCAN can choose the wrong magnetic order, or give one to a crystal that really has none."], "caution": "The crystal's structure or ground state is in some doubt; see the notes after the results.", "values": {"filled_shells": {"Cu 3d": {"electrons_per_atom": 9.8, "centre_eV": -2.03, "lower_mark_eV": -3.9, "upper_mark_eV": -0.8}, "Fe 3d": {"electrons_per_atom": 5.9, "centre_eV": -4.98, "lower_mark_eV": -6.8, "upper_mark_eV": -1.9}, "O 2p": {"electrons_per_atom": 5.2, "centre_eV": -4.03, "lower_mark_eV": -6.6, "upper_mark_eV": -2.2}, "S 3p": {"electrons_per_atom": 5.2, "centre_eV": -3.85, "lower_mark_eV": -5.7, "upper_mark_eV": -0.7}}, "shares_within_0.3_eV_of_the_valence_band_top_percent": {"Cu 3d": 49, "S 3p": 45, "Sr 4d": 3, "O 2p": 1, "the rest": 2}, "shares_within_0.3_eV_of_the_conduction_band_bottom_percent": {"Fe 3d": 83, "O 2p": 13, "Sr 4d": 2, "the rest": 2}, "shares_of_the_highest_filled_state_percent": {"S 3p": 50, "Cu 3d": 47, "Sr 4d": 1, "O 2p": 1, "the rest": 1}, "shares_of_the_lowest_empty_state_percent": {"Fe 3d": 87, "O 2p": 9, "Sr 4d": 2, "the rest": 1}}, "structure": {"cell": {"a": 3.901, "c": 26.473}, "sites": [["Sr", "2a", 0, 0, 0], ["Sr", "4e", 0, 0, 0.1415], ["Cu", "4d", 0, 0.5, 0.25], ["Fe", "4e", 0, 0, 0.4291], ["O", "2b", 0, 0, 0.5], ["O", "8g", 0, 0.5, 0.0811], ["S", "4e", 0, 0, 0.3028]], "relaxed_in": "r²SCAN", "starting_structure": "a calculated one from the Materials Project"}, "ground_state": {"method": "r²SCAN", "program": "our DFT code", "energy_above_hull_meV_per_atom": 0, "magnetic_order": "antiferromagnetic"}, "notes_on_the_results": {"notes": ["The remaining notes are on the crystal's structure and ground state.", "Without a U, the gap in r²SCAN of a compound with moments on an open d shell can be several times too narrow."]}, "run_times": {"this_property": ["Our DFT code, r²SCAN single point with density of states, 2 runs (28 atoms, 6×6×6 k-mesh, 10×10×10 k-mesh for the density of states, spin-polarised): 3.3 to 3.7 min each on 16 vCPUs (AMD EPYC).", "Of these, the runs added for the analysis of the shells (methods run: r²SCAN) used 53 vCPU-minutes.", "Of these, the runs added for the analysis of the band edges (methods run: r²SCAN) used 59 vCPU-minutes.", "A calculation may also rest on runs that weren't added for it."]}}